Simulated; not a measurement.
{"formula": "Na2BaH4", "space_group": "Cmcm", "property": "electric field gradients and quadrupole couplings", "method": {"name": "r²SCAN+rVV10", "program": "dft", "known_error": "In our tests on 74 crystals, 83 quadrupole couplings of various elements lay typically 10% from the measured ones, and within 25% four times in five, though small ones can be far off."}, "notes": ["The gradients are for atoms at rest. Vzz is the tensor's principal value of largest size. A coupling is the size of eQVzz/h, for the isotope's tabulated quadrupole moment Q (Stone, IAEA, INDC(NDS)-0833, 2021). A site's number counts its element's sites in the structure's order.", "Our tests had no ²H.", "The remaining notes are on the crystal's structure and ground state.", "The gap in r²SCAN+rVV10 is typically 20 to 30% too narrow, by our tests."], "caution": "Some of these results are doubtful; see the notes after them.", "values": {"sites": {"Na": {"Vzz_1e21_V_per_m2": -1.26, "asymmetry": 0.56, "Vzz_axis": "towards a neighbouring H", "isotope": "23Na", "quadrupole_coupling_size_MHz": 3.18, "highest_NQR_line_MHz": 1.67}, "Ba": {"Vzz_1e21_V_per_m2": -2.34, "asymmetry": 0.09, "isotope": "137Ba", "quadrupole_coupling_size_MHz": 13.3, "highest_NQR_line_MHz": 6.68}, "H1": {"Vzz_1e21_V_per_m2": 0.032, "asymmetry": 0.9, "isotope": "2H", "quadrupole_coupling_size_MHz": 0.0022, "highest_NQR_line_MHz": 0.0022}, "H2": {"Vzz_1e21_V_per_m2": 0.071, "asymmetry": 0.78, "isotope": "2H", "quadrupole_coupling_size_MHz": 0.0049, "highest_NQR_line_MHz": 0.0046}, "H3": {"Vzz_1e21_V_per_m2": -0.088, "asymmetry": 0.29, "isotope": "2H", "quadrupole_coupling_size_MHz": 0.006, "highest_NQR_line_MHz": 0.005}}}, "structure": {"cell": {"a": 3.686, "b": 11.142, "c": 11.145}, "sites": [["Na", "8f", 0, 0.3648, 0.064], ["Ba", "4c", 0, 0.1056, 0.25], ["H", "4a", 0, 0, 0], ["H", "4c", 0, 0.4373, 0.25], ["H", "8f", 0, 0.2825, 0.6171]], "relaxed_in": "r²SCAN+rVV10", "starting_structure": "a calculated one from the Alexandria database"}, "ground_state": {"method": "r²SCAN+rVV10", "program": "dft", "energy_above_hull_meV_per_atom": 64, "magnetic_order": "none"}, "notes_on_the_results": {"notes": ["Where the asymmetry is near 1, Vzz's sign and axis say little."]}, "run_times": {"this_property": ["r²SCAN+rVV10 single point with electric field gradients (14 atoms, 180 k-points): 15 s on 4 vCPUs (Intel Xeon)."]}}